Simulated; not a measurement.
{"material": "monolayer SnS on Pd(111)", "family": "contacts to monolayer semiconductors", "design": {"channel": "SnS", "contact": "Pd", "face": null}, "system": "monolayer SnS on Pd(111)", "channel": "SnS", "contact": "Pd", "contact_structure": "fcc", "contact_face": "(111)", "method": "One unstrained sheet on a slab of the contact, relaxed in r²SCAN+rVV10 by our DFT code, with 0.1 eV of Gaussian smearing, from a structure that the learned potential PET-MAD had chosen and relaxed. The free sheet's HSE06 band edges, with spin–orbit shifts from r²SCAN in VASP, are placed by the electrostatic potential at the sheet's innermost atoms. The values are the cells' weighted mean.", "check_against_measurements": {"summary": "Against published spectra of 18 monolayers on clean conductors (such as those of Bruix et al.), hole barriers were 0.20 eV off (root mean square, and 0.64 at worst), and the change from one channel to another 0.13 eV off, while three monolayer transistors' electron barriers (Xing et al. and Liu et al.) were 0.16 to 0.63 eV under the calculated ones. The change from one contact to another is much less sure: in those spectra it was 0.23 eV off, no better than predicting no change (0.20), and in devices, mostly of thicker flakes that were calculated as one sheet, it was 0.34 eV off against 0.42, a gain that rests on one laboratory's series, with only 5 of 14 large calculated changes measured at half their size or more. One more measured contact gave no result, as its relaxation didn't settle. A later comparison, with one spectrum each of MoSSe, WSSe, PtTe₂, phosphorene, arsenene and PbI₂ (such as that of Sakano et al.), was worse: their hole barriers were 0.38 eV off (0.73 for phosphorene), and a change of channel 0.41 eV, against 0.73 for predicting none. Beyond those, only the dichalcogenides of Mo and W, PtSe₂, InSe and GaSe were compared. The other properties, the metallic compounds and most of the other contacts weren't.", "properties": {"electron barrier": {"bar": "missed, with an error of 0.23 eV in a change of contact in spectra, against 0.20 for predicting no change, though it met the bar in devices and, over all the spectra, for a change of channel", "least_change_taken_as_resolved": "0.45 eV"}, "hole barrier": {"bar": "missed, with an error of 0.23 eV in a change of contact in spectra, against 0.20 for predicting no change, though it met the bar in devices and, over all the spectra, for a change of channel", "least_change_taken_as_resolved": "0.45 eV"}}, "failed": {"a barrier's change between two contacts, against spectra": "an error in a change of 0.23 eV, against a bar of 0.40 and 0.20 for predicting no change, though it beat that against devices"}}, "limits": "This is an ideal, clean and static contact to an undoped sheet, unlike a metal that is evaporated straight onto one. The free sheet's edges are moved rigidly, which leaves out the contact's screening of the gap and the mixing of their states. Barriers read from transistors can be far lower. Only pure Fe, Co and Ni have spin, and no charge density wave is looked for. The sheet can shift one thin slab's work function by up to about 0.3 eV.", "caution": "Some of these results are doubtful; see the notes after them.", "definitions": "The electron barrier is the sheet's conduction edge less the Fermi level, and the hole barrier the Fermi level less its valence edge. The spacing is between the two facing planes of atoms. The work of separation parts the two without letting either relax.", "free_sheet": {"structure": "puckered", "lattice_A": [3.959, 4.351], "ionisation_energy_eV": 5.134, "electron_affinity_eV": 2.996}, "values": {"electron_barrier_eV": 0.964, "hole_barrier_eV": 1.174, "work_function_of_slab_underside_eV": 5.35, "vacuum_level_change_on_adding_sheet_eV": -1.226, "rigid_work_of_separation_J_per_m2": 1.963, "spacing_between_outer_planes_A": 2.163}, "cells": [{"contact_thickness": "4 planes", "contact_strains": [0.0053, -0.019], "area_A2": 103.35, "weight": 0.5, "values": {"electron_barrier_eV": 0.968, "hole_barrier_eV": 1.17, "work_function_of_slab_underside_eV": 5.353, "vacuum_level_change_on_adding_sheet_eV": -1.223, "rigid_work_of_separation_J_per_m2": 1.946, "spacing_between_outer_planes_A": 2.162}, "largest_force_eV_per_A": 0.027, "structure_from_learned_potential": {"cell_A": [[3.959, 8.701, 0.0], [-7.919, 8.701, 0.0], [0.0, 0.0, 26.377]], "symbols": ["Sn", "Sn", "S", "S", "Sn", "Sn", "S", "S", "Sn", "Sn", "S", "S", "Sn", "Sn", "S", "S", "Sn", "Sn", "S", "S", "Sn", "Sn", "S", "S", "Pd", "Pd", "Pd", "Pd", "Pd", "Pd", "Pd", "Pd", "Pd", "Pd", "Pd", "Pd", "Pd", "Pd", "Pd", "Pd", "Pd", "Pd", "Pd", "Pd", "Pd", "Pd", "Pd", "Pd", "Pd", "Pd", "Pd", "Pd", "Pd", "Pd", "Pd", "Pd", "Pd", "Pd", "Pd", "Pd", "Pd", "Pd", "Pd", "Pd", "Pd", "Pd", "Pd", "Pd", "Pd", "Pd", "Pd", "Pd", "Pd", "Pd", "Pd", "Pd", "Pd", "Pd", "Pd", "Pd", "Pd", "Pd", "Pd", "Pd", "Pd", "Pd", "Pd", "Pd"], "positions_A": [[-3.681, 12.676, 16.161], [-1.619, 14.532, 19.377], [-3.612, 12.866, 18.843], [-1.577, 14.892, 16.844], [-3.513, 16.434, 16.046], [-1.649, 18.967, 18.919], [-3.588, 17.241, 18.509], [-1.655, 19.546, 16.37], [-3.59, 21.356, 16.039], [-1.646, 23.27, 19.307], [-3.622, 21.612, 18.686], [-1.601, 23.632, 16.772], [0.433, 7.939, 16.026], [2.362, 10.288, 18.901], [0.383, 8.576, 18.495], [2.322, 10.861, 16.372], [0.239, 12.643, 16.131], [2.333, 14.625, 19.188], [0.373, 12.879, 18.789], [2.314, 14.997, 16.647], [0.312, 16.62, 16.014], [2.356, 19.002, 18.909], [0.358, 17.308, 18.505], [2.323, 19.552, 16.37], [-0.028, 0.052, 13.782], [1.997, 4.383, 13.862], [-0.256, 2.723, 13.782], [1.742, 7.089, 13.831], [-0.489, 5.472, 13.944], [-2.696, 3.815, 13.763], [1.504, 9.815, 14.347], [-0.774, 8.189, 13.773], [-2.974, 6.52, 13.83], [-0.995, 10.876, 13.969], [-3.221, 9.291, 13.855], [-5.457, 7.648, 13.923], [-1.222, 13.617, 13.911], [-3.444, 11.988, 13.72], [-5.69, 10.375, 13.998], [-3.704, 14.696, 13.914], [-3.052, 16.134, 11.562], [-5.032, 11.783, 11.562], [0.66, 1.45, 11.562], [2.64, 5.801, 11.562], [0.412, 4.169, 11.562], [-1.815, 2.538, 11.562], [2.392, 8.52, 11.562], [0.165, 6.888, 11.562], [-2.062, 5.257, 11.562], [-0.082, 9.608, 11.562], [-2.31, 7.976, 11.562], [-4.537, 6.345, 11.562], [-0.33, 12.327, 11.562], [-2.557, 10.695, 11.562], [-4.784, 9.064, 11.562], [-2.804, 13.414, 11.562], [-2.145, 14.865, 9.288], [-4.124, 10.514, 9.288], [-6.351, 8.882, 9.288], [-4.372, 13.233, 9.288], [1.32, 2.9, 9.288], [-0.907, 1.269, 9.288], [3.299, 7.251, 9.288], [1.072, 5.62, 9.288], [-1.155, 3.988, 9.288], [0.825, 8.339, 9.288], [-1.402, 6.707, 9.288], [-3.629, 5.076, 9.288], [0.577, 11.058, 9.288], [-1.65, 9.426, 9.288], [-3.877, 7.795, 9.288], [-1.897, 12.146, 9.288], [-1.237, 13.596, 7.0], [-3.217, 9.245, 7.0], [-5.444, 7.614, 7.0], [-3.464, 11.964, 7.0], [-5.692, 10.333, 7.0], [0.0, 0.0, 7.0], [-3.712, 14.683, 7.0], [1.98, 4.351, 7.0], [-0.248, 2.719, 7.0], [1.732, 7.07, 7.0], [-0.495, 5.438, 7.0], [-2.722, 3.807, 7.0], [1.485, 9.789, 7.0], [-0.742, 8.157, 7.0], [-2.97, 6.526, 7.0], [-0.99, 10.877, 7.0]]}, "structure_after_dft": {"cell_A": [[3.959, 8.701, 0.0], [-7.919, 8.701, 0.0], [0.0, 0.0, 26.377]], "symbols": ["Sn", "Sn", "S", "S", "Sn", "Sn", "S", "S", "Sn", "Sn", "S", "S", "Sn", "Sn", "S", "S", "Sn", "Sn", "S", "S", "Sn", "Sn", "S", "S", "Pd", "Pd", "Pd", "Pd", "Pd", "Pd", "Pd", "Pd", "Pd", "Pd", "Pd", "Pd", "Pd", "Pd", "Pd", "Pd", "Pd", "Pd", "Pd", "Pd", "Pd", "Pd", "Pd", "Pd", "Pd", "Pd", "Pd", "Pd", "Pd", "Pd", "Pd", "Pd", "Pd", "Pd", "Pd", "Pd", "Pd", "Pd", "Pd", "Pd", "Pd", "Pd", "Pd", "Pd", "Pd", "Pd", "Pd", "Pd", "Pd", "Pd", "Pd", "Pd", "Pd", "Pd", "Pd", "Pd", "Pd", "Pd", "Pd", "Pd", "Pd", "Pd", "Pd", "Pd"], "positions_A": [[-3.703, 12.739, 16.145], [-1.626, 14.475, 19.485], [-3.618, 12.859, 18.885], [-1.546, 14.89, 16.977], [-3.489, 16.324, 15.984], [-1.655, 18.958, 18.92], [-3.589, 17.268, 18.382], [-1.655, 19.613, 16.394], [-3.63, 21.336, 16.013], [-1.655, 23.217, 19.4], [-3.626, 21.597, 18.689], [-1.61, 23.631, 16.888], [0.448, 7.854, 16.005], [2.348, 10.23, 18.936], [0.364, 8.586, 18.454], [2.251, 10.954, 16.451], [0.221, 12.745, 16.12], [2.342, 14.574, 19.296], [0.37, 12.874, 18.802], [2.322, 15.004, 16.786], [0.327, 16.54, 15.976], [2.359, 19.003, 18.911], [0.358, 17.361, 18.409], [2.332, 19.668, 16.393], [-0.026, 0.059, 13.783], [1.987, 4.383, 13.836], [-0.247, 2.726, 13.75], [1.742, 7.095, 13.793], [-0.484, 5.466, 13.912], [-2.701, 3.801, 13.759], [1.519, 9.803, 14.455], [-0.762, 8.199, 13.774], [-2.974, 6.518, 13.795], [-1.007, 10.867, 13.959], [-3.215, 9.282, 13.862], [-5.459, 7.652, 13.932], [-1.228, 13.596, 13.866], [-3.456, 11.974, 13.715], [-5.685, 10.374, 13.981], [-3.697, 14.682, 13.88], [-3.052, 16.134, 11.544], [-5.032, 11.783, 11.544], [0.66, 1.45, 11.544], [2.64, 5.801, 11.544], [0.412, 4.169, 11.544], [-1.815, 2.538, 11.544], [2.392, 8.52, 11.544], [0.165, 6.888, 11.544], [-2.062, 5.257, 11.544], [-0.082, 9.608, 11.544], [-2.31, 7.976, 11.544], [-4.537, 6.345, 11.544], [-0.33, 12.327, 11.544], [-2.557, 10.695, 11.544], [-4.784, 9.064, 11.544], [-2.804, 13.414, 11.544], [-2.145, 14.865, 9.278], [-4.124, 10.514, 9.278], [-6.351, 8.882, 9.278], [-4.372, 13.233, 9.278], [1.32, 2.9, 9.278], [-0.907, 1.269, 9.278], [3.299, 7.251, 9.278], [1.072, 5.62, 9.278], [-1.155, 3.988, 9.278], [0.825, 8.339, 9.278], [-1.402, 6.707, 9.278], [-3.629, 5.076, 9.278], [0.577, 11.058, 9.278], [-1.65, 9.426, 9.278], [-3.877, 7.795, 9.278], [-1.897, 12.146, 9.278], [-1.237, 13.596, 6.999], [-3.217, 9.245, 6.999], [-5.444, 7.614, 6.999], [-3.464, 11.964, 6.999], [-5.692, 10.333, 6.999], [0.0, 0.0, 6.999], [-3.712, 14.683, 6.999], [1.98, 4.351, 6.999], [-0.248, 2.719, 6.999], [1.732, 7.07, 6.999], [-0.495, 5.438, 6.999], [-2.722, 3.807, 6.999], [1.485, 9.789, 6.999], [-0.742, 8.157, 6.999], [-2.97, 6.526, 6.999], [-0.99, 10.877, 6.999]]}}, {"contact_thickness": "5 planes", "contact_strains": [0.0053, -0.019], "area_A2": 103.35, "weight": 0.5, "values": {"electron_barrier_eV": 0.96, "hole_barrier_eV": 1.177, "work_function_of_slab_underside_eV": 5.346, "vacuum_level_change_on_adding_sheet_eV": -1.229, "rigid_work_of_separation_J_per_m2": 1.981, "spacing_between_outer_planes_A": 2.165}, "largest_force_eV_per_A": 0.007, "structure_from_learned_potential": {"cell_A": [[3.959, 8.701, 0.0], [-7.919, 8.701, 0.0], [0.0, 0.0, 28.652]], "symbols": ["Sn", "Sn", "S", "S", "Sn", "Sn", "S", "S", "Sn", "Sn", "S", "S", "Sn", "Sn", "S", "S", "Sn", "Sn", "S", "S", "Sn", "Sn", "S", "S", "Pd", "Pd", "Pd", "Pd", "Pd", "Pd", "Pd", "Pd", "Pd", "Pd", "Pd", "Pd", "Pd", "Pd", "Pd", "Pd", "Pd", "Pd", "Pd", "Pd", "Pd", "Pd", "Pd", "Pd", "Pd", "Pd", "Pd", "Pd", "Pd", "Pd", "Pd", "Pd", "Pd", "Pd", "Pd", "Pd", "Pd", "Pd", "Pd", "Pd", "Pd", "Pd", "Pd", "Pd", "Pd", "Pd", "Pd", "Pd", "Pd", "Pd", "Pd", "Pd", "Pd", "Pd", "Pd", "Pd", "Pd", "Pd", "Pd", "Pd", "Pd", "Pd", "Pd", "Pd", "Pd", "Pd", "Pd", "Pd", "Pd", "Pd", "Pd", "Pd", "Pd", "Pd", "Pd", "Pd", "Pd", "Pd", "Pd", "Pd"], "positions_A": [[-5.902, 11.03, 18.442], [-3.842, 12.898, 21.652], [-5.839, 11.236, 21.124], [-3.797, 13.248, 19.117], [-5.736, 14.789, 18.314], [-3.875, 17.322, 21.194], [-5.809, 15.595, 20.777], [-3.876, 17.905, 18.646], [-5.81, 19.722, 18.313], [-3.876, 21.636, 21.581], [-5.845, 19.968, 20.961], [-3.832, 21.997, 19.046], [-1.798, 6.303, 18.3], [0.139, 8.643, 21.173], [-1.85, 6.941, 20.768], [0.101, 9.221, 18.646], [-1.979, 11.006, 18.411], [0.107, 12.978, 21.464], [-1.852, 11.232, 21.07], [0.085, 13.353, 18.923], [-1.915, 14.982, 18.289], [0.128, 17.367, 21.19], [-1.865, 15.668, 20.779], [0.098, 17.918, 18.65], [0.002, 0.042, 16.273], [1.988, 4.361, 16.185], [-0.23, 2.751, 16.137], [1.704, 7.122, 16.056], [-0.485, 5.456, 16.106], [-2.717, 3.839, 16.216], [1.475, 9.792, 16.058], [-0.724, 8.181, 16.621], [-3.002, 6.557, 16.047], [-0.966, 10.884, 16.04], [-3.222, 9.244, 16.247], [-5.449, 7.659, 16.133], [-1.241, 13.589, 16.106], [-3.449, 11.985, 16.187], [-5.67, 10.357, 15.996], [-3.725, 14.718, 16.197], [-3.052, 16.134, 13.835], [-5.032, 11.783, 13.835], [0.66, 1.45, 13.835], [2.64, 5.801, 13.835], [0.412, 4.169, 13.835], [-1.815, 2.538, 13.835], [2.392, 8.52, 13.835], [0.165, 6.888, 13.835], [-2.062, 5.257, 13.835], [-0.082, 9.608, 13.835], [-2.31, 7.976, 13.835], [-4.537, 6.345, 13.835], [-0.33, 12.327, 13.835], [-2.557, 10.695, 13.835], [-4.784, 9.064, 13.835], [-2.804, 13.414, 13.835], [-2.145, 14.865, 11.556], [-4.124, 10.514, 11.556], [-6.351, 8.882, 11.556], [-4.372, 13.233, 11.556], [1.32, 2.9, 11.556], [-0.907, 1.269, 11.556], [3.299, 7.251, 11.556], [1.072, 5.62, 11.556], [-1.155, 3.988, 11.556], [0.825, 8.339, 11.556], [-1.402, 6.707, 11.556], [-3.629, 5.076, 11.556], [0.577, 11.058, 11.556], [-1.65, 9.426, 11.556], [-3.877, 7.795, 11.556], [-1.897, 12.146, 11.556], [-1.237, 13.596, 9.29], [-3.217, 9.245, 9.29], [-5.444, 7.614, 9.29], [-3.464, 11.964, 9.29], [-5.692, 10.333, 9.29], [0.0, 0.0, 9.29], [-3.712, 14.683, 9.29], [1.98, 4.351, 9.29], [-0.248, 2.719, 9.29], [1.732, 7.07, 9.29], [-0.495, 5.438, 9.29], [-2.722, 3.807, 9.29], [1.485, 9.789, 9.29], [-0.742, 8.157, 9.29], [-2.97, 6.526, 9.29], [-0.99, 10.877, 9.29], [-0.33, 12.327, 7.0], [-2.31, 7.976, 7.0], [-4.537, 6.345, 7.0], [-2.557, 10.695, 7.0], [-4.784, 9.064, 7.0], [-3.052, 16.134, 7.0], [-2.804, 13.414, 7.0], [-5.032, 11.783, 7.0], [0.66, 1.45, 7.0], [2.64, 5.801, 7.0], [0.412, 4.169, 7.0], [-1.815, 2.538, 7.0], [2.392, 8.52, 7.0], [0.165, 6.888, 7.0], [-2.062, 5.257, 7.0], [-0.082, 9.608, 7.0]]}, "structure_after_dft": {"cell_A": [[3.959, 8.701, 0.0], [-7.919, 8.701, 0.0], [0.0, 0.0, 28.652]], "symbols": ["Sn", "Sn", "S", "S", "Sn", "Sn", "S", "S", "Sn", "Sn", "S", "S", "Sn", "Sn", "S", "S", "Sn", "Sn", "S", "S", "Sn", "Sn", "S", "S", "Pd", "Pd", "Pd", "Pd", "Pd", "Pd", "Pd", "Pd", "Pd", "Pd", "Pd", "Pd", "Pd", "Pd", "Pd", "Pd", "Pd", "Pd", "Pd", "Pd", "Pd", "Pd", "Pd", "Pd", "Pd", "Pd", "Pd", "Pd", "Pd", "Pd", "Pd", "Pd", "Pd", "Pd", "Pd", "Pd", "Pd", "Pd", "Pd", "Pd", "Pd", "Pd", "Pd", "Pd", "Pd", "Pd", "Pd", "Pd", "Pd", "Pd", "Pd", "Pd", "Pd", "Pd", "Pd", "Pd", "Pd", "Pd", "Pd", "Pd", "Pd", "Pd", "Pd", "Pd", "Pd", "Pd", "Pd", "Pd", "Pd", "Pd", "Pd", "Pd", "Pd", "Pd", "Pd", "Pd", "Pd", "Pd", "Pd", "Pd"], "positions_A": [[-5.919, 11.095, 18.418], [-3.842, 12.832, 21.751], [-5.836, 11.217, 21.138], [-3.763, 13.244, 19.248], [-5.706, 14.689, 18.256], [-3.872, 17.315, 21.186], [-5.804, 15.622, 20.662], [-3.873, 17.97, 18.656], [-5.85, 19.706, 18.284], [-3.873, 21.574, 21.668], [-5.84, 19.95, 20.966], [-3.831, 21.992, 19.158], [-1.777, 6.211, 18.279], [0.134, 8.587, 21.214], [-1.853, 6.944, 20.728], [0.034, 9.316, 18.728], [-1.989, 11.106, 18.398], [0.129, 12.928, 21.577], [-1.843, 11.23, 21.074], [0.105, 13.355, 19.069], [-1.89, 14.899, 18.25], [0.141, 17.359, 21.179], [-1.856, 15.713, 20.689], [0.121, 18.029, 18.658], [0.008, 0.046, 16.246], [1.994, 4.353, 16.149], [-0.243, 2.755, 16.108], [1.705, 7.128, 16.055], [-0.487, 5.464, 16.066], [-2.714, 3.836, 16.176], [1.481, 9.797, 16.024], [-0.706, 8.174, 16.728], [-2.986, 6.571, 16.052], [-0.973, 10.879, 16.032], [-3.234, 9.239, 16.217], [-5.442, 7.648, 16.134], [-1.244, 13.59, 16.065], [-3.457, 11.969, 16.142], [-5.684, 10.347, 15.989], [-3.726, 14.726, 16.209], [-3.052, 16.134, 13.816], [-5.032, 11.783, 13.816], [0.66, 1.45, 13.816], [2.64, 5.801, 13.816], [0.412, 4.169, 13.816], [-1.815, 2.538, 13.816], [2.392, 8.52, 13.816], [0.165, 6.888, 13.816], [-2.062, 5.257, 13.816], [-0.082, 9.608, 13.816], [-2.31, 7.976, 13.816], [-4.537, 6.345, 13.816], [-0.33, 12.327, 13.816], [-2.557, 10.695, 13.816], [-4.784, 9.064, 13.816], [-2.804, 13.414, 13.816], [-2.145, 14.865, 11.546], [-4.124, 10.514, 11.546], [-6.351, 8.882, 11.546], [-4.372, 13.233, 11.546], [1.32, 2.9, 11.546], [-0.907, 1.269, 11.546], [3.299, 7.251, 11.546], [1.072, 5.62, 11.546], [-1.155, 3.988, 11.546], [0.825, 8.339, 11.546], [-1.402, 6.707, 11.546], [-3.629, 5.076, 11.546], [0.577, 11.058, 11.546], [-1.65, 9.426, 11.546], [-3.877, 7.795, 11.546], [-1.897, 12.146, 11.546], [-1.237, 13.596, 9.284], [-3.217, 9.245, 9.284], [-5.444, 7.614, 9.284], [-3.464, 11.964, 9.284], [-5.692, 10.333, 9.284], [0.0, 0.0, 9.284], [-3.712, 14.683, 9.284], [1.98, 4.351, 9.284], [-0.248, 2.719, 9.284], [1.732, 7.07, 9.284], [-0.495, 5.438, 9.284], [-2.722, 3.807, 9.284], [1.485, 9.789, 9.284], [-0.742, 8.157, 9.284], [-2.97, 6.526, 9.284], [-0.99, 10.877, 9.284], [-0.33, 12.327, 7.008], [-2.31, 7.976, 7.008], [-4.537, 6.345, 7.008], [-2.557, 10.695, 7.008], [-4.784, 9.064, 7.008], [-3.052, 16.134, 7.008], [-2.804, 13.414, 7.008], [-5.032, 11.783, 7.008], [0.66, 1.45, 7.008], [2.64, 5.801, 7.008], [0.412, 4.169, 7.008], [-1.815, 2.538, 7.008], [2.392, 8.52, 7.008], [0.165, 6.888, 7.008], [-2.062, 5.257, 7.008], [-0.082, 9.608, 7.008]]}}], "notes_on_the_results": {"notes": ["in the first cell, the contact's top atoms have rearranged, by up to 0.58 Å over the learned potential's relaxation and DFT's, while the slab's underside was held flat, so the barriers and the step in the vacuum level include any change that this makes in the contact", "in the second cell, the contact's top atoms have rearranged, by up to 0.58 Å over the learned potential's relaxation and DFT's, while the slab's underside was held flat, so the barriers and the step in the vacuum level include any change that this makes in the contact", "the sheet is chemically bound, by over 1 J/m², so mixed states may lie in its gap, and the barriers only say where the free sheet's edges would lie"]}, "run_times": ["starting structure from the learned potential PET-MAD, 2 runs (88 to 104 atoms): 104 to 131 s each on 16 vCPUs (AMD EPYC).", "r²SCAN+rVV10 relaxation in our DFT code (88 atoms): 647 s on 16 vCPUs (AMD EPYC).", "r²SCAN+rVV10 single point in our DFT code, 2 runs (88 to 104 atoms): 203 to 263 s each on 60 vCPUs (AMD EPYC).", "r²SCAN+rVV10 single points on the whole and its two parts in our DFT code (88 atoms): 203 s on 16 vCPUs (AMD EPYC).", "r²SCAN+rVV10 relaxation in our DFT code (104 atoms): 1,081 s on 60 vCPUs (AMD EPYC).", "r²SCAN+rVV10 single points on the whole and its two parts in our DFT code (104 atoms): 191 s on 60 vCPUs (AMD EPYC)."]}